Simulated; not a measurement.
{"formula": "URuS3", "space_group": "Pnma", "property": "effective masses", "method": {"name": "r²SCAN without spin–orbit coupling or phonons, as the bare bands' conductivity masses, averaged over each edge's carriers at 300 K", "program": "The DFT code and BoltzTraP2 26.3.1"}, "notes": ["A carrier's mass is the harmonic mean over directions.", "The distance to the next band is the least at one k-point, among the states within 0.1 eV of the edge.", "The moments are held in their order, which a real crystal may have lost at 300 K. Another order, even of nearly the same energy, can halve or double a heavy mass.", "In reality an actinide's 5f bands are much changed by spin–orbit coupling and by correlation, which are left out, so the figures for any edge that is made of them are only a rough guide.", "The remaining notes are on the crystal's structure and ground state.", "A partly filled 5f shell has several states in r²SCAN, and a calculation can end in one that is up to 0.1 eV per atom above the lowest, with another gap and another ranking of the magnetic orders.", "The ground state's moments on uranium are the spins alone, without the orbital moments that spin–orbit coupling brings. The real moments on uranium, and their order, may be quite different, or they may vanish.", "r²SCAN puts the filled 5f levels of uranium too high and the empty ones too low, so the real gap may be much wider than r²SCAN's.", "r²SCAN can choose the wrong magnetic order, or give one to a crystal that really has none."], "caution": "Some of these results are doubtful; see the notes after them.", "values": {"electron_mass_mₑ": 5.3, "electron_masses_by_direction_mₑ": {"along c": 2.9, "along a": 5.1, "along b": 30}, "electron_density_of_states_mass_mₑ": 6.5, "effective_density_of_conduction_states_at_300_K_per_cm3": 4.2e+20, "distance_to_the_next_conduction_band_of_its_spin_eV": 0.0, "hole_mass_mₑ": 3.5, "hole_masses_by_direction_mₑ": {"along c": 2.2, "along a": 2.8, "along b": 30}, "hole_density_of_states_mass_mₑ": 3.4, "effective_density_of_valence_states_at_300_K_per_cm3": 1.6e+20, "distance_to_the_next_valence_band_of_its_spin_eV": 0.05}, "structure": {"cell": {"a": 6.942, "b": 8.845, "c": 5.969}, "sites": [["U", "4c", 0.1166, 0.25, 0.4335], ["Ru", "4a", 0, 0, 0], ["S", "4c", 0.4563, 0.25, 0.6456], ["S", "8d", 0.1846, 0.5567, 0.6568]], "relaxed_in": "r²SCAN", "starting_structure": "a calculated one from the Materials Project"}, "ground_state": {"method": "r²SCAN", "program": "dft", "energy_above_hull_meV_per_atom": 4, "magnetic_order": "antiferromagnetic"}, "notes_on_the_results": {"notes": ["The gap of these bands, 0.39 eV, is well under HSE06's, 1.56, so their edges may be other states than the real ones, or have other shapes.", "The magnetic cell is twice as large as the crystal's primitive cell. That folds the bands, so the next band can be the same one, brought from another wavevector.", "The remaining notes are on the crystal's structure and ground state.", "The ground state's band edges weren't searched for again with spin–orbit coupling, so its gap with that may be too wide."], "on_the_method": {"known_error": "We have no test on magnets or on bands as narrow as its electrons' and holes', whose masses depend strongly on the functional, and whose real carriers often hop as small polarons."}}, "run_times": {"this_property": ["r²SCAN single point with band energies, 8 runs (40 atoms, 60 k-points, spin-polarised): from 12 min (bands at 2 k-points) to 22 min (bands at 256 k-points) on 32 vCPUs (AMD EPYC), summing to 2.0 h.", "BoltzTraP2, band interpolation and Boltzmann transport (40 atoms, 42 bands, 426 irreducible k-points): 7 s on 4 vCPUs (Intel Xeon).", "Together these used 65 vCPU-hours."]}}